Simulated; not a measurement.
{"formula": "Nd2MgGe2", "space_group": "P4/mbm", "property": "relaxed structure and formation energy", "method": {"name": "r²SCAN", "program": "our DFT code", "known_error": "On compounds of trivalent lanthanides with 4f in the core in our tests, it missed measured volumes by 1.5% and five formation enthalpies by 0.1 eV per atom on average. Its competing phases and elements may have used one too. Put on one zero, their energies agreed within 0.13 meV per atom in nine of ten, but about one magnetic run in fifty ended in another state."}, "notes": ["A learned potential took the relaxation's first steps, and DFT finished it. No distortion of lower symmetry was looked for, except any that an order of spins or orbitals brings, so the crystal may be unstable against one.", "The hull is built from a list of measured and predicted phases of these elements, in the same method. Most of those were relaxed by a learned potential and then loosely by DFT, which in a few left the potential's cell as it was.", "The states at the Fermi level are averaged over about 0.1 eV.", "The formation energy is relative to double hcp Nd, hcp Mg and diamond Ge.", "Our list of phases has no other structure of this formula, so none was compared.", "Nd is calculated as trivalent, with its 4f electrons held in the core, so their moment and levels are left out. Its PAW file is pslibrary's, regenerated with an added f projector that was set by agreement with VASP.", "Holding 4f in the core leaves false steps in formation energy from one lanthanide to the next. The energy above the hull mostly cancels these steps. A frozen 4f shell overstates the lanthanides' contraction. In our r²SCAN tests against measured cells, insulators' volumes were typically 2% too large with Pr or Nd and 1 to 2% too small with Dy to Tm, against 0.5% too large with Y, La or Lu."], "structure": {"cell": {"a": 7.465, "c": 4.392}, "sites": [["Nd", "4g", 0.179, 0.679, 0], ["Mg", "2b", 0, 0, 0.5], ["Ge", "4h", 0.3802, 0.8802, 0.5]], "relaxed_in": "r²SCAN", "before_relaxation": {"source": "a calculated one from the Materials Project", "space_group": "P4/mbm", "cell": {"a": 7.461, "c": 4.389}, "sites": [["Nd", "4g", 0.179, 0.679, 0], ["Mg", "2b", 0, 0, 0.5], ["Ge", "4h", 0.3801, 0.8801, 0.5]]}}, "values": {"formation_energy_eV_per_atom": -0.862, "energy_above_hull_meV_per_atom": 0, "band_gap_eV": 0.0, "states_at_fermi_level_per_eV_per_atom": 0.33, "unenhanced_sommerfeld_coefficient_mJ_per_K2_per_mol_of_atoms": 0.79, "density_g_per_cm3": 6.22, "volume_Å3_per_atom": 24.48, "magnetic_order_without_4f_moments": "none", "dimensions_of_bonding": 3, "is_polar": false, "nearest_neighbours_Å": {"Ge–Ge": 2.53, "Mg–Ge": 2.98, "Nd–Ge": 3.06}, "neighbours": {"Nd": "6 Ge (2 at 3.06 and 4 at 3.16 Å), 4 Mg at 3.51 Å and 5 Nd (1 at 3.78 and 4 at 3.88 Å)", "Mg": "4 Ge at 2.98 Å and 8 Nd at 3.51 Å", "Ge": "1 Ge at 2.53 Å, 2 Mg at 2.98 Å and 6 Nd (2 at 3.06 and 4 at 3.16 Å)"}, "lowest_mixture_of_other_formulas": [{"formula": "Nd4MgGe4", "space_group": "Pnma", "share_of_atoms": 0.6, "formation_energy_eV_per_atom": -0.896, "structure_is_by_analogy": true}, {"formula": "NdMgGe", "space_group": "I4/mmm", "share_of_atoms": 0.4, "formation_energy_eV_per_atom": -0.738, "structure_is_by_analogy": true}], "energy_above_that_mixture_meV_per_atom": -30}, "measured": ["The measured magnetic order is antiferromagnetic, at low temperature (quoted by Menouer et al., Scientific Reports, 2021). The calculation holds the 4f electrons of Nd in the core, and so leaves out their moments.", "The measured Néel temperature is 14 K (quoted by Menouer et al., Scientific Reports, 2021). The calculation holds the 4f electrons of Nd in the core, and so leaves out their moments.", "A real order can be non-collinear, or repeat over a longer distance than any of the few arrangements that are calculated."], "notes_on_the_results": {"notes": ["The relaxed crystal is itself among the listed phases, one from the Materials Project, and the Materials Project or the COD lists a sample in its space group.", "No lower state came from starting with parallel spins."]}, "run_times": {"relaxation_and_ground_state": ["The learned potential PET-OMat, first guess at the structure, which DFT may not use (10 atoms): 8 s on 4 vCPUs (AMD EPYC).", "Our DFT code, r²SCAN single point, 5 runs (10 atoms): from 5 s (128 k-points, light settings) to 18 s (350 k-points) on 4 vCPUs (AMD EPYC), summing to 54 s.", "Our DFT code, r²SCAN relaxation (10 atoms, 160 k-points, 4 steps): 7 s on 16 vCPUs (AMD EPYC).", "Our DFT code, r²SCAN single point with band energies (10 atoms, 180 k-points, bands at 118 k-points): 10 s on 16 vCPUs (AMD EPYC).", "Together these used 8.7 vCPU-minutes."]}}